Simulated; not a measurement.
{"formula": "MnCuAs", "space_group": "P4/nmm", "property": "phonon spectrum", "method": {"name": "harmonic phonons by finite displacements in r²SCAN", "program": "The DFT code for the forces and phonopy 4.13 for the interpolation, with our own scripts for the force constants and sums", "known_error": "In our tests on crystals that r²SCAN makes magnetic metals, the highest optical frequency at Γ, without any longitudinal shift, was typically 4% from the measured one and at worst 19% (12 crystals), but it gave a stable ferromagnet (hcp Co) a large imaginary mode in two programs."}, "notes": ["The force constants are from frozen waves at 8 distinct wavevectors, on a superlattice that is at least 10 Å across.", "The electrons are smeared by 0.15 eV, which weakens any anomaly that comes from the Fermi surface.", "The sums over the modes are given whether or not the crystal survives to each temperature, and leave out anharmonicity, thermal expansion, the electrons' part and the spins' part.", "The k-points can move a metal's low modes far: in our tests a denser mesh raised one by half in one metal, and made a large imaginary one real in another.", "An instability that the Fermi surface causes between the calculated wavevectors could be missed, as could a weak one to a uniform strain.", "The Debye temperature is that of a Debye spectrum with the same mean frequency, and can lie far from the usual one, which rests on the sound waves.", "The dispersion's lines are in the reciprocal axes of the conventional cell, and run from Γ up to the wave that doubles the primitive cell. A point with * is interpolated, which is least sure for the lowest branches, and can make a real mode imaginary.", "The remaining notes are on the crystal's structure and ground state.", "r²SCAN can give a metal moments that are too large, or that the real one lacks, and can choose the wrong order.", "r²SCAN's large moments on Mn made several metals' volumes over 5% too large in our tests."], "structure": {"origin_choice": 2, "cell": {"a": 3.804, "c": 6.266}, "sites": [["Mn", "2c", 0.25, 0.25, 0.3395], ["Cu", "2a", 0.75, 0.25, 0], ["As", "2c", 0.25, 0.25, 0.7376]], "relaxed_in": "r²SCAN", "starting_structure": "a calculated one from the Materials Project"}, "values": {"has_imaginary_modes": false, "highest_frequency_cm-1": 247, "optical_frequencies_at_gamma_cm-1": [71, 71, 104, 104, 121, 128, 128, 141, 171, 171, 174, 196, 196, 223, 231], "frequencies_at_zone_boundary_cm-1": {"Z": [41, 41, 64, 64, 109, 112, 112, 121, 121, 124, 131, 140, 171, 171, 195, 195, 238, 247], "X": [71, 71, 84, 84, 117, 117, 122, 122, 137, 137, 156, 156, 158, 158, 200, 200, 232, 232], "R": [75, 75, 79, 79, 104, 104, 112, 112, 144, 144, 163, 163, 176, 176, 196, 196, 230, 230], "M": [86, 86, 98, 98, 104, 104, 105, 105, 105, 105, 157, 157, 200, 200, 206, 206, 233, 233], "A": [94, 94, 96, 96, 98, 98, 100, 100, 110, 110, 179, 179, 195, 195, 211, 211, 227, 227]}, "dispersion_cm-1": {"(ζ, 0, 0)": {"ζ = 0": [0, 0, 0, 71, 71, 104, 104, 121, 128, 128, 141, 171, 171, 174, 196, 196, 223, 231], "ζ = 1/8*": [17, 24, 49, 76, 81, 107, 108, 117, 125, 130, 141, 169, 175, 178, 193, 195, 225, 231], "ζ = 1/4*": [33, 47, 87, 87, 100, 111, 116, 116, 117, 133, 140, 164, 175, 184, 190, 194, 228, 232], "ζ = 3/8*": [51, 67, 89, 96, 113, 113, 113, 125, 135, 136, 140, 156, 170, 171, 197, 198, 231, 232], "ζ = 1/2": [71, 71, 84, 84, 117, 117, 122, 122, 137, 137, 156, 156, 158, 158, 200, 200, 232, 232]}, "(ζ, ζ, 0)": {"ζ = 0": [0, 0, 0, 71, 71, 104, 104, 121, 128, 128, 141, 171, 171, 174, 196, 196, 223, 231], "ζ = 1/8*": [33, 39, 61, 81, 88, 106, 114, 114, 126, 127, 141, 173, 175, 179, 191, 195, 226, 232], "ζ = 1/4": [63, 66, 95, 103, 105, 107, 109, 119, 124, 132, 138, 167, 175, 192, 193, 195, 230, 233], "ζ = 3/8*": [80, 86, 99, 100, 100, 107, 109, 110, 116, 121, 150, 158, 190, 198, 202, 202, 232, 233], "ζ = 1/2": [86, 86, 98, 98, 104, 104, 105, 105, 105, 105, 157, 157, 200, 200, 206, 206, 233, 233]}, "(0, 0, ζ)": {"ζ = 0": [0, 0, 0, 71, 71, 104, 104, 121, 128, 128, 141, 171, 171, 174, 196, 196, 223, 231], "ζ = 1/8*": [14, 14, 34, 70, 70, 105, 105, 121, 127, 127, 140, 170, 171, 171, 196, 196, 226, 234], "ζ = 1/4*": [27, 27, 66, 68, 68, 107, 107, 122, 125, 125, 138, 160, 171, 171, 196, 196, 231, 240], "ζ = 3/8*": [37, 37, 65, 65, 94, 110, 110, 122, 122, 124, 136, 147, 171, 171, 195, 195, 236, 245], "ζ = 1/2": [41, 41, 64, 64, 109, 112, 112, 121, 121, 124, 131, 140, 171, 171, 195, 195, 238, 247]}}, "density_of_states": {"bin_width_cm-1": 20, "percent_of_modes": [0, 1, 3, 7, 13, 21, 12, 5, 11, 13, 3, 11, 0]}, "mean_frequency_cm-1": 141, "mean_frequency_by_element_cm-1": {"Mn": 140, "Cu": 122, "As": 161}, "debye_temperature_of_the_mean_frequency_K": 271, "widest_gap_cm-1": 12, "branch_groups": [{"branches": 16, "range_cm-1": [0, 211], "kinetic_energy_percent": {"Cu": 37, "Mn": 33, "As": 30}}, {"branches": 2, "range_cm-1": [223, 247], "kinetic_energy_percent": {"As": 57, "Mn": 36}}], "zero_point_energy_meV_per_atom": 26.2, "vibrational_free_energy_meV_per_atom": {"50 K": 26, "100 K": 21, "200 K": -1, "298 K": -34, "600 K": -179, "1000 K": -431}, "vibrational_entropy_J_per_K_mol_atoms": {"50 K": 4.1, "100 K": 13.4, "200 K": 27.6, "298 K": 37.0, "600 K": 54.0, "1000 K": 66.7}, "isochoric_heat_capacity_J_per_K_mol_atoms": {"50 K": 8.8, "100 K": 17.7, "200 K": 22.7, "298 K": 23.9, "600 K": 24.7, "1000 K": 24.8}, "isochoric_specific_heat_at_298_K_J_per_g_K": 0.371, "mean_on_site_force_constant_N_per_m": {"Mn": 71, "Cu": 63, "As": 129}, "rms_displacement_along_one_axis_at_298_K_Å": {"Mn": 0.104, "Cu": 0.111, "As": 0.088}, "rms_displacement_along_one_axis_at_0_K_Å": {"Mn": 0.05, "Cu": 0.05, "As": 0.041}, "rms_displacement_by_axis_at_298_K_Å": {"Mn": {"c": 0.091, "perpendicular to c": 0.11}, "Cu": {"c": 0.106, "perpendicular to c": 0.113}, "As": {"c": 0.082, "perpendicular to c": 0.091}}}, "measured": ["Measured on CuMnAs (orthorhombic TiNiSi-type, Pnma): Debye temperature 274 K (single crystal, calorimetric, low-temperature heat capacity fit)."], "ground_state": {"method": "r²SCAN", "program": "dft", "energy_above_hull_meV_per_atom": 54, "magnetic_order": "antiferromagnetic"}, "notes_on_the_results": {"notes": ["The zone's boundary is listed only where a wave doubles the cell. The softest mode there has 49% of its kinetic energy on Cu, 31% on As and 21% on Mn, and moves the atoms mostly perpendicular to c. Cu moves furthest.", "The forces are those of its calculated antiferromagnetic order at 0 K."]}, "run_times": {"this_property": ["r²SCAN single point (6 atoms, 1,024 k-points, spin-polarised): 91 s on 4 vCPUs (Intel Xeon).", "r²SCAN single point, 25 runs (spin-polarised): from 54 s (6 atoms, 1,024 k-points) to 12 min (24 atoms, 256 k-points) on 16 vCPUs (Intel Xeon), summing to 91 min.", "phonopy, phonon spectrum and thermal properties from given force constants (6 atoms): 1 s on 4 vCPUs (Intel Xeon).", "phonopy, phonon density of states from given force constants (6 atoms): 1 s on 4 vCPUs (Intel Xeon).", "phonopy, phonon dispersion from given force constants (6 atoms): 1 s on 4 vCPUs (Intel Xeon).", "Together these used 24 vCPU-hours."]}}